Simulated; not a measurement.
{"material": "amorphous As₄₉Sb₁₆S₂₂Se₁₃", "family": "infrared chalcogenide glasses", "design": {"base": "As", "second": "Se", "second_percent": 13, "third": "S", "third_percent": 22, "fourth": "Sb", "fourth_percent": 16}, "nominal_atomic_percent": {"As": 49.0, "S": 22.0, "Sb": 16.0, "Se": 13.0}, "method": "A learned potential (a NEP) cooled 6 melts of about 100 atoms (starting temperature 1200 K) at 0.7 K/ps, under 0.3 GPa, and another, PET-MAD, annealed them. r²SCAN+rVV10 then relaxed each glass's atoms and volume at 0 K. The melts were cooled under a load, which was chosen to bring six trial glasses near their measured densities. So fast a quench leaves more disorder than a real glass has, and the composition may really crystallise or unmix. VASP then calculated the cells in r²SCAN+rVV10 at one k-point, without spin. A cell counts as relaxed if no force is over 0.15 eV/Å. A learned potential proposes how the ions follow a strain or a field, and directions in which it slides are pinned. That can leave one cell's modulus a fifth too high. The moduli are Voigt's averages, an upper bound. Neighbours are counted within 0.4 Å of the sum of their covalent radii but not across four-membered rings, and their means are over the atoms. The mean bond length averages each kind of bond's median. The formation energy is from the elements' crystals and molecules, whose runs had their own cutoff and k-meshes, with no correction. The electrons' responses are plain r²SCAN's. The spectrum is of independent electrons on a finer mesh, with the empty bands raised by HSE06's shift. Tauc's line is fitted where α is 100,000 to 400,000 per cm. The index is at 1550 nm, from that spectrum alone. The index leaves out the defects' absorption, below the Tauc gap or under 0.25 eV in r²SCAN. A nearly gapless cell's index can be a fifth from the others'.", "check_against_measurements": {"summary": "Against measurements on chalcogenide films and glasses, this method's mean error, and its root-mean-square error in a change, were: density 3% low and 4% (32 cases, and 1 with no value); Young's modulus 14% low and 20% (32 cases); index 7% high and 11% (18 cases); dielectric constant κ 4% high and 24% (8 cases, and 2 with no value); Tauc gap 22% low and 29% (27 cases). Over amorphous materials of all sorts, they were 1% high and 2% for 50 bond lengths, and 1% high and 13% for 53 coordination numbers. Between like materials the Tauc gap did no better than predicting no change. There were too few cases to judge dielectric constant κ. No formation energy or thermal conductivity was compared.", "properties": {"density": {"bar": "met", "least_change_taken_as_resolved": "10%"}, "Young's modulus": {"bar": "missed, with an error in a change of 20%, against a bar of 13% and 44% for predicting no change", "least_change_taken_as_resolved": "22%"}, "refractive index": {"bar": "missed, with an error in a change of 11%, against a bar of 3.5% and 22% for predicting no change", "least_change_taken_as_resolved": "13%"}, "mean bond length": {"bar": "missed, with an error in a change of 2.7% among films, against a bar of 2% and 22% for predicting no change", "least_change_taken_as_resolved": "4%"}, "mean coordination number": {"bar": "missed, with an error in a change of 13% (15% among films), against a bar of 10% and 69% for predicting no change", "least_change_taken_as_resolved": "17%"}}, "failed": {"Tauc gap, between like materials": "an error in a change of 29%, against a bar of 9% and 24% for predicting no change"}}, "remarks": ["Tauc's line is fitted to the cells' mean r²SCAN spectrum of independent electrons, raised by that much, where α is 100,000 to 400,000 cm⁻¹."], "density_g_per_cm3": {"mean": 4.485, "standard_error": 0.024, "cells": 6}, "youngs_modulus_gpa": {"mean": 21.357, "standard_error": 1.008, "cells": 6}, "refractive_index": {"mean": 3.299, "standard_error": 0.044, "cells": 4}, "static_dielectric_constant": {"mean": 18.629, "standard_error": 0.896, "cells": 2}, "tauc_gap_ev": {"mean": 1.188, "standard_error": 0.021, "cells": 4}, "mean_coordination": {"mean": 2.71, "standard_error": 0.012, "cells": 6}, "mean_bond_length_angstrom": {"mean": 2.492, "standard_error": 0.002, "cells": 6}, "formation_energy_ev_per_atom": {"mean": -0.012, "standard_error": 0.004, "cells": 6}, "reuss_lower_bound_on_youngs_modulus_gpa": 19.076, "neighbours": {"As": {"As": {"number": 2.17, "median_distance_angstrom": 2.5}, "S": {"number": 0.381, "median_distance_angstrom": 2.274}, "Sb": {"number": 0.221, "median_distance_angstrom": 2.714}, "Se": {"number": 0.276, "median_distance_angstrom": 2.42}}, "S": {"As": {"number": 0.848, "median_distance_angstrom": 2.274}, "Sb": {"number": 1.189, "median_distance_angstrom": 2.495}}, "Sb": {"As": {"number": 0.677, "median_distance_angstrom": 2.714}, "S": {"number": 1.635, "median_distance_angstrom": 2.495}, "Sb": {"number": 0.062, "median_distance_angstrom": 2.938}, "Se": {"number": 0.792, "median_distance_angstrom": 2.64}}, "Se": {"As": {"number": 1.038, "median_distance_angstrom": 2.42}, "Sb": {"number": 0.974, "median_distance_angstrom": 2.64}}}, "spectrum": {"note": "Near and below the gap it includes the defect states that so fast a quench leaves.", "photon_energy_ev": [0.2, 0.7, 1.2, 1.7, 2.2, 2.7, 3.2, 3.7, 4.2], "epsilon_2": [0.0, 0.006, 0.966, 2.9, 6.218, 9.127, 11.084, 12.398, 12.649]}, "notes_on_the_results": {"remarks": ["Cell 1 gave no response to a field. The electrons didn't reach self-consistency.", "Cell 3 gave no response to a field. Its Born charges missed their sum rule by over 0.1 e an atom, as a stalled run's can, and it is left out.", "HSE06's highest filled and lowest empty levels at Γ, which may be a defect's, lie 1.12, 1.03, 1.44, 0.88 eV apart in the cells. It puts the six levels on each side of the gap 0.40 eV further apart, on average, than r²SCAN does.", "The cells' own indices are 3.287, 3.351, 3.176, 3.377, and those cells' mean density is 4.458 g/cm³."]}, "run_times": ["melt and quench on a learned NEP in LAMMPS, and an anneal on PET-MAD-S 1.6, 6 runs (99 to 101 atoms): 826 to 1,310 s each on 4 vCPUs (AMD EPYC, Intel Xeon).", "r²SCAN+rVV10 relaxation in VASP, 6 runs (99 to 101 atoms): 473 to 944 s each on 16 vCPUs (AMD EPYC, Intel Xeon).", "r²SCAN response to a field in VASP, with no result: 4,460 s on 16 vCPUs (AMD EPYC).", "r²SCAN+rVV10 elastic constants in VASP, 6 runs (99 to 101 atoms): 581 to 1,004 s each on 16 vCPUs (AMD EPYC, Intel Xeon).", "HSE06 levels in VASP, 4 runs (99 to 101 atoms): 143 to 233 s each on 16 vCPUs (AMD EPYC, Intel Xeon).", "r²SCAN optical spectrum in VASP, 4 runs (99 to 101 atoms): 532 to 679 s each on 16 vCPUs (AMD EPYC, Intel Xeon).", "r²SCAN response to a field in VASP, 3 runs (99 to 101 atoms): 2,484 to 4,736 s each on 16 vCPUs (AMD EPYC).", "r²SCAN+rVV10 force constants in VASP, 2 runs (101 atoms): 449 to 452 s each on 16 vCPUs (Intel Xeon)."]}